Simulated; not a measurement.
{"material": "amorphous SiO₂/largely crystalline HfO₂ with an oxide layer of 75% Y and 25% Rb", "family": "dipole layers between amorphous silica and largely crystalline hafnia", "design": {"dopant": "Y", "codopant": "Rb", "share": 25}, "added_cations_1e14_per_cm2": {"Rb": 1.81, "Y": 5.44}, "method": "Learned potentials made this structure. NEP89 quenched the two films, and PET-MAD relaxed them, and then, with every mass set to 25 u, melted the middle of the stack at 5000 K, held it at 3200 K for 4.5 ps, cooled it to 1400 K in 9 ps and then to 100 K, and relaxed it. r²SCAN at 500 eV (PAW, Γ point, dipole correction) then relaxed it for up to 12 steps, towards 0.12 eV/Å. Atoms tagged 0 stayed where the potentials put them, and those tagged 2 moved as one body. The undoped stacks' and crystalline oxides' values were calculated beforehand in the DFT code, with the same PAW files. A threshold shift is the vacuum step of a blank, which is the same stack with a layer of HfO₂, less this stack's.", "check_against_measurements": "This method missed its check: for six elements, differences between mean shifts were 0.32 V off, where 0.25 was allowed and predicting no change gives 0.44. That supports a large change's direction, and not its size. The other quantities are unchecked. No measured shift was compared for Rb. Measured with Y alone, in other stacks: −0.14 V for 0.1 nm of its oxide, and −0.22 V for 0.7 nm (Zheng et al., IEEE Transactions on Electron Devices, 2022).", "limits": "There is no silicon channel, gate metal or fixed charge, and the layer was put at the interface by hand. The potentials have no explicit long-range electrostatics. PET-MAD's energies favour large dipoles more than r²SCAN's do, so it probably exaggerates differences between layers. The slab's free faces can set its gap. The melt's height is fixed by an assumed volume for each oxide, which the added thickness mostly repeats.", "note": "This is one small glass. Its step scatters from glass to glass by 0.6 to 1.2 V, depending on the layer, so only the mean of many is a prediction. A state's shares are as the DFT code divides it among the atoms, and another division would give other shares.", "zero_of_the_shifts": "The blank only adds HfO₂ to HfO₂, which should shift nothing, yet its vacuum step lies 0.26 ± 0.05 V from that of the stack with no layer, for an unknown cause. So the zero of these shifts is unsure by about that much, and those from the blank were mostly more negative than the measured ones.", "threshold_shift_of_all_cells_V": {"mean": -1.014, "standard_error": 0.09, "cells": 125, "mean_from_the_stack_with_no_layer": -0.749}, "r2SCAN": {"vacuum_step_hafnia_less_silica_eV": 0.085, "slab_gap_eV": 3.904, "highest_filled_state_shares": {"O": 0.95, "Si": 0.0, "Hf": 0.05, "Y": 0.0, "Rb": 0.0}, "lowest_empty_state_shares": {"O": 0.61, "Si": 0.11, "Hf": 0.12, "Y": 0.12, "Rb": 0.04}, "threshold_shift_V": -1.73, "largest_force_left_eV_per_angstrom": 0.11, "dopants": {"Rb": {"effective_coordination_number": 4.87, "oxygen_bond_angstrom": 2.912, "share_of_its_oxygens_on_Si": 0.55, "share_of_its_oxygens_on_Hf": 0.55}, "Y": {"effective_coordination_number": 4.9, "oxygen_bond_angstrom": 2.25, "share_of_its_oxygens_on_Si": 0.48, "share_of_its_oxygens_on_Hf": 0.61}}, "Si_O_Si_bridges": 42, "oxygens_on_one_Si": 12, "O_O_bonds": 0}, "structure_from_the_learned_potentials": {"cell_angstrom": [10.5, 10.5, 29.0], "elements": "O Si Si O O Si Si O O Si O O Si O O O O O Si O O O O O O O O O Si O O Si O O O Si Si O O O Si O O O Si O O Si O O Si Si Si O Si O O O O Si O O Si Si Si O Si Si O O O O O O Hf O Hf Hf O O O O Hf Hf O Hf O O O O O O Hf Hf O O Hf Hf O O Hf O O Hf Hf O O O O Hf Hf O O Hf O O Hf O O O O O Hf O O Hf O Hf O Hf O O O O Hf O O O Hf O O O O Hf O Y Rb O O Y Y Y O O O Rb Y O O O Y O", "tags": "011101000001011010001111010101010000000011110111101000111001010111011001112211222121221112221211221122122221111211211122121212111222221211221121111111111111111111", "positions_angstrom": [[0.079, 10.281, 7.651], [9.049, 6.126, 14.796], [7.398, 5.939, 10.532], [0.996, 3.578, 9.866], [1.404, 2.57, 7.448], [6.883, 3.6, 9.01], [5.028, 10.358, 7.016], [2.867, 2.865, 5.337], [10.083, 4.404, 7.671], [9.795, 4.608, 6.06], [2.537, 8.238, 8.42], [8.213, 3.033, 9.727], [1.362, 2.436, 5.826], [9.07, 9.084, 11.949], [4.524, 0.88, 10.739], [9.0, 10.304, 5.492], [8.778, 6.897, 10.38], [5.268, 10.115, 8.595], [1.043, 3.939, 8.247], [8.203, 4.44, 5.708], [8.556, 9.226, 9.241], [5.266, 7.888, 13.377], [1.058, 1.571, 11.988], [0.36, 8.663, 10.088], [4.459, 1.349, 6.712], [2.255, 0.517, 16.498], [0.972, 0.906, 5.436], [5.909, 9.222, 11.096], [0.024, 10.211, 6.014], [3.19, 5.575, 12.179], [4.045, 9.175, 6.483], [4.758, 2.458, 11.056], [6.815, 3.069, 7.492], [0.403, 8.743, 5.493], [2.076, 5.134, 7.852], [9.358, 0.05, 8.704], [3.682, 5.298, 8.074], [0.218, 3.483, 5.299], [10.279, 6.094, 5.61], [7.656, 1.917, 5.373], [5.284, 7.903, 11.788], [3.811, 7.772, 11.038], [7.925, 4.881, 11.617], [3.222, 2.99, 11.228], [0.621, 7.326, 6.233], [6.167, 6.712, 11.136], [5.511, 2.758, 12.451], [5.736, 10.477, 10.125], [7.083, 0.837, 10.397], [2.228, 7.192, 6.022], [9.815, 8.306, 13.221], [4.264, 2.882, 6.183], [7.805, 0.562, 6.237], [8.265, 0.832, 7.782], [8.408, 1.741, 10.692], [5.551, 3.13, 9.814], [7.027, 5.228, 9.121], [6.435, 10.212, 6.233], [4.238, 3.925, 7.441], [3.148, 6.299, 10.799], [4.31, 6.599, 7.321], [1.599, 6.491, 10.154], [3.308, 7.849, 7.031], [1.588, 2.9, 11.298], [1.178, 7.691, 9.086], [9.676, 0.939, 10.017], [7.058, 3.302, 5.921], [9.271, 8.478, 10.472], [3.942, 5.468, 9.645], [5.545, 3.432, 5.304], [0.199, 7.421, 7.817], [7.897, 2.901, 14.96], [4.524, 9.24, 18.037], [5.762, 4.791, 13.992], [4.169, 3.794, 22.175], [0.287, 3.796, 23.65], [5.968, 9.296, 19.49], [7.892, 7.034, 18.479], [5.584, 5.549, 21.692], [3.055, 5.544, 21.887], [2.729, 0.292, 23.698], [0.302, 7.237, 12.544], [6.832, 2.043, 23.276], [0.145, 5.341, 19.356], [8.306, 5.544, 21.887], [6.833, 9.042, 23.276], [4.569, 3.856, 20.006], [9.677, 0.194, 20.026], [9.511, 2.379, 17.638], [7.978, 7.292, 23.699], [5.538, 3.797, 23.647], [5.582, 2.046, 21.69], [7.247, 3.688, 13.29], [1.584, 9.041, 23.277], [7.23, 8.768, 17.911], [6.486, 5.592, 17.941], [1.583, 5.542, 23.278], [4.17, 7.294, 22.177], [8.598, 2.223, 12.229], [3.785, 6.065, 17.868], [1.583, 2.043, 23.275], [0.288, 0.296, 23.649], [1.844, 1.879, 18.662], [9.421, 3.794, 22.175], [9.42, 7.295, 22.176], [0.287, 7.298, 23.652], [0.333, 2.047, 21.692], [9.604, 3.716, 20.109], [7.056, 0.574, 19.534], [0.994, 2.394, 16.973], [5.112, 5.715, 19.419], [3.056, 9.043, 21.887], [1.603, 3.482, 15.276], [0.856, 9.641, 16.052], [7.979, 0.292, 23.698], [2.146, 8.109, 16.493], [8.847, 1.954, 19.454], [4.753, 1.781, 17.811], [2.728, 7.29, 23.7], [3.055, 2.045, 21.886], [9.406, 7.333, 19.94], [8.305, 9.044, 21.887], [3.027, 7.87, 18.378], [2.729, 3.793, 23.701], [1.117, 4.35, 17.919], [9.419, 0.294, 22.174], [9.192, 5.492, 18.034], [5.597, 2.109, 19.538], [7.713, 5.893, 15.687], [4.168, 0.294, 22.174], [5.537, 0.298, 23.648], [0.334, 5.548, 21.693], [8.306, 2.045, 21.886], [5.537, 7.297, 23.651], [0.163, 8.989, 19.474], [0.334, 9.047, 21.691], [4.091, 7.375, 20.079], [2.031, 9.552, 19.129], [6.834, 5.542, 23.277], [5.584, 9.047, 21.692], [3.549, 5.726, 15.054], [4.453, 0.357, 20.057], [7.979, 3.792, 23.7], [3.236, 0.57, 18.291], [0.033, 1.15, 15.516], [10.192, 5.431, 11.738], [7.716, 0.208, 16.115], [0.105, 9.295, 14.194], [8.611, 7.486, 13.953], [10.396, 2.499, 13.859], [3.53, 4.182, 13.675], [7.901, 4.017, 17.001], [6.575, 7.277, 19.898], [1.244, 7.042, 18.992], [10.418, 6.349, 15.55], [2.33, 9.724, 12.332], [5.503, 6.57, 15.111], [10.141, 9.277, 17.544], [1.113, 3.979, 12.441], [9.229, 4.826, 13.744], [1.824, 5.737, 16.34], [7.228, 3.066, 18.876]]}, "structure_after_r2SCAN": {"cell_angstrom": [10.5, 10.5, 29.0], "elements": "O Si Si O O Si Si O O Si O O Si O O O O O Si O O O O O O O O O Si O O Si O O O Si Si O O O Si O O O Si O O Si O O Si Si Si O Si O O O O Si O O Si Si Si O Si Si O O O O O O Hf O Hf Hf O O O O Hf Hf O Hf O O O O O O Hf Hf O O Hf Hf O O Hf O O Hf Hf O O O O Hf Hf O O Hf O O Hf O O O O O Hf O O Hf O Hf O Hf O O O O Hf O O O Hf O O O O Hf O Y Rb O O Y Y Y O O O Rb Y O O O Y O", "tags": "011101000001011010001111010101010000000011110111101000111001010111011001112211222121221112221211221122122221111211211122121212111222221211221121111111111111111111", "positions_angstrom": [[0.079, 10.281, 7.651], [8.9, 6.303, 14.667], [7.334, 5.992, 10.471], [0.942, 3.579, 9.842], [1.404, 2.57, 7.448], [6.853, 3.626, 9.001], [5.028, 10.358, 7.016], [2.867, 2.865, 5.337], [10.083, 4.404, 7.671], [9.795, 4.608, 6.06], [2.537, 8.238, 8.42], [8.174, 3.044, 9.713], [1.362, 2.436, 5.826], [8.99, 9.165, 11.808], [4.458, 0.944, 10.664], [9.0, 10.304, 5.492], [8.753, 6.891, 10.315], [5.268, 10.115, 8.595], [1.043, 3.939, 8.247], [8.203, 4.44, 5.708], [8.547, 9.204, 9.149], [5.226, 7.768, 13.419], [0.984, 1.585, 11.971], [0.346, 8.685, 10.042], [4.459, 1.349, 6.712], [2.194, 0.585, 16.17], [0.972, 0.906, 5.436], [5.741, 9.316, 11.223], [0.024, 10.211, 6.014], [3.178, 5.476, 12.137], [4.045, 9.175, 6.483], [4.684, 2.513, 11.005], [6.815, 3.069, 7.492], [0.403, 8.743, 5.493], [2.076, 5.134, 7.852], [9.358, 0.05, 8.704], [3.682, 5.298, 8.074], [0.218, 3.483, 5.299], [10.279, 6.094, 5.61], [7.656, 1.917, 5.373], [5.221, 7.906, 11.841], [3.74, 7.754, 11.096], [7.774, 4.932, 11.588], [3.141, 2.993, 11.186], [0.621, 7.326, 6.233], [6.137, 6.85, 11.014], [5.451, 2.805, 12.388], [5.668, 10.494, 10.144], [7.039, 0.82, 10.371], [2.228, 7.192, 6.022], [9.734, 8.413, 13.085], [4.264, 2.882, 6.183], [7.805, 0.562, 6.237], [8.265, 0.832, 7.782], [8.346, 1.741, 10.67], [5.503, 3.182, 9.778], [6.997, 5.254, 9.064], [6.435, 10.212, 6.233], [4.238, 3.925, 7.441], [3.114, 6.278, 10.811], [4.31, 6.599, 7.321], [1.573, 6.482, 10.143], [3.308, 7.849, 7.031], [1.514, 2.911, 11.28], [1.18, 7.688, 9.086], [9.631, 0.943, 10.014], [7.058, 3.302, 5.921], [9.252, 8.469, 10.39], [3.934, 5.492, 9.638], [5.545, 3.432, 5.304], [0.199, 7.421, 7.817], [7.936, 2.939, 14.81], [4.38, 9.356, 17.778], [5.602, 4.604, 14.284], [3.972, 3.927, 21.91], [0.09, 3.93, 23.385], [5.803, 9.438, 19.251], [7.735, 7.184, 18.184], [5.387, 5.682, 21.427], [2.858, 5.676, 21.622], [2.532, 0.425, 23.433], [0.216, 7.316, 12.438], [6.635, 2.176, 23.011], [-0.073, 5.491, 19.166], [8.109, 5.677, 21.622], [6.636, 9.175, 23.011], [4.367, 4.008, 19.726], [9.491, 0.317, 19.75], [9.304, 2.525, 17.463], [7.781, 7.425, 23.434], [5.341, 3.93, 23.382], [5.385, 2.18, 21.425], [7.097, 3.777, 13.27], [1.387, 9.174, 23.012], [7.057, 8.93, 17.676], [6.28, 5.757, 17.63], [1.386, 5.676, 23.013], [3.973, 7.427, 21.912], [8.499, 2.251, 12.19], [3.736, 6.266, 17.513], [1.386, 2.176, 23.01], [0.09, 0.429, 23.384], [1.742, 1.951, 18.429], [9.224, 3.927, 21.91], [9.222, 7.428, 21.911], [0.09, 7.431, 23.387], [0.136, 2.18, 21.427], [9.4, 3.852, 19.863], [6.86, 0.722, 19.304], [0.793, 2.541, 16.858], [4.973, 5.857, 19.172], [2.859, 9.176, 21.622], [1.418, 3.554, 15.147], [0.716, 9.748, 15.881], [7.782, 0.425, 23.433], [2.021, 8.216, 16.247], [8.615, 2.079, 19.253], [4.607, 1.941, 17.509], [2.531, 7.423, 23.435], [2.858, 2.178, 21.621], [9.242, 7.46, 19.669], [8.108, 9.177, 21.622], [2.861, 8.01, 18.132], [2.532, 3.926, 23.436], [0.921, 4.462, 17.759], [9.222, 0.427, 21.909], [8.99, 5.591, 17.817], [5.38, 2.263, 19.282], [7.567, 6.061, 15.535], [3.971, 0.427, 21.91], [5.34, 0.431, 23.383], [0.137, 5.681, 21.428], [8.108, 2.178, 21.621], [5.34, 7.43, 23.386], [-0.006, 9.126, 19.228], [0.137, 9.18, 21.426], [3.919, 7.482, 19.81], [1.844, 9.69, 18.797], [6.637, 5.676, 23.012], [5.387, 9.18, 21.428], [3.273, 5.778, 14.88], [4.273, 0.487, 19.772], [7.782, 3.926, 23.435], [3.135, 0.667, 17.939], [-0.134, 1.206, 15.456], [10.108, 5.464, 11.731], [7.607, 0.255, 15.817], [0.017, 9.444, 14.01], [8.496, 7.631, 13.78], [10.22, 2.51, 13.787], [3.338, 4.114, 13.716], [7.713, 4.119, 16.793], [6.435, 7.391, 19.623], [1.102, 7.128, 18.707], [10.25, 6.593, 15.43], [2.37, 9.796, 12.39], [5.22, 6.495, 15.322], [9.94, 9.319, 17.313], [1.016, 4.0, 12.396], [9.113, 4.971, 13.682], [1.614, 5.883, 16.204], [7.012, 3.236, 18.674]]}, "run_times": ["melt and quench of 2 cells with the learned potential PET-MAD, 64 runs (162 atoms): 2,376 to 4,956 s each on 4 vCPUs (AMD EPYC, Intel Xeon).", "r²SCAN relaxation, 126 runs (162 atoms): 130 to 880 s each on 16 vCPUs (AMD EPYC, Intel Xeon).", "HSE06 single point, 4 runs (162 atoms): 788 to 1,684 s each on 16 vCPUs (Intel Xeon)."]}